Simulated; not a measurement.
{"film": "amorphous Si₂N₂O", "guest": "Tl", "method": "Plane-wave PAW DFT in our DFT code, at Γ, in fixed periodic cells with one added atom of the guest. Many starts were proposed by a learned potential, and r²SCAN found every structure here, with a cutoff of 330 eV, coarse grids and a held total spin. Energies are single points at those structures, with a free spin and the program's search for lower electronic states, in r²SCAN, r²SCAN+rVV10 and PBEsol at 570 eV, and in HSE06 and DD-PBE0 at 510 eV. (The cutoffs are smooth, and the program's warnings quote their upper ends, 10% higher.) Another method may prefer another site, spin or path than r²SCAN's. DD-PBE0 is PBE0 with 1/ε∞ of exact exchange, here 0.3. A full shell with a wide gap was tested for a magnetic state only in r²SCAN. There is no spin–orbit coupling, and no thermal or zero-point term. A cell's highest filled and lowest empty Kohn–Sham levels are given where they lie at the guest, shifted for its images, which can put them outside the gap.", "cells": "The film is modelled by 6 periodic cells, with no surface, which were chosen from 32 for a low energy, a wide gap and few dangling bonds. First the learned potential PET-MAD-S 1.6 quenched 1 from the melt at a median rate of about 60 K/ps, with springs to keep hot anions from pairing; learned NEP potentials quenched 5 from the melt at a median rate of about 4 K/ps and a chosen density, with springs against gas molecules, and the learned PET-MAD-S 1.6 annealed those. r²SCAN, in an earlier build of our DFT code, then aged each by keeping whichever of over 100 local disturbances lowered it, and r²SCAN+rVV10 relaxed it to zero stress. This record uses 3 of them.", "check_against_measurements": "We found no measured energy of solution or charge level to check these against. Ten ions' bonds in silica, two silicate glasses and As₂Se₃ were a mean of 3.7% from those in X-ray absorption, and mostly too long, which missed our mark of 3%. The measured ions have compensating charges nearby, which these lack, and six are in a glass of another composition.", "known_errors": "Cells scatter by a median 0.14 eV, and in 10 trials another seed's first search moved the stablest energy by a mean of 0.15 eV (each about 6% of a typical one), and at worst by 0.65 eV. In cells four times as large, 9 energies at charge +1 moved by a mean of 0.02 eV (about 1%), 16 at +2 by 0.10 eV (2%), and 10 at higher charges by 0.25 eV (5%), and at worst by 0.53 eV. About a tenth of charged sites have a potential that is centred away from the guest, and can be further off. VASP's r²SCAN, at the same structures, differed from 21 energies of solution by a mean of 0.04 eV (1.5%). A search twice as hard found a site over 0.1 eV lower for 16 of 81 charges, and ended that much higher for 3. Real films have rarer and deeper sites, and other defects, than a few small cells do, and their density may differ.", "film_alone": {"atoms_in_a_cell": {"N": 44, "O": 22, "Si": 44}, "density_g_per_cm3": 2.84, "r²SCAN_permittivity_at_Γ_as_a_median_of_three_cells": {"static": 6.3, "optical": 3.3}, "gap_at_Γ_eV": {"r²SCAN": 3.74, "r²SCAN+rVV10": 3.68, "PBEsol": 3.19, "HSE06": 4.68, "DD-PBE0": 5.89}, "flaws_summed_over_these_cells": {"O with 3 bonds": 1, "Si with 5 bonds": 1, "N with 4 bonds": 1, "N with 2 bonds": 1}}, "definitions": "An energy of solution is that of moving one atom from its own crystal (hcp Tl, relaxed in each semilocal method on a dense mesh), or from the vacuum, to the lowest site found in a cell. Any electrons go to or from the middle of that method's gap. A real contact sets another Fermi level, and each eV higher adds the charge × 1 eV, so a negative energy needn't mean that the metal dissolves. A charge is the whole cell's, and needn't be the guest's oxidation state. Its images are corrected by Kumagai and Oba's scheme. Charges from 0 to +3 were tried. A learned potential relaxed over 100 starts in a cell, in its voids and its bonds, and at each charge r²SCAN relaxed the lowest few and some others. The guest replaces no atom, so a slow reaction with the film could end lower. A charge has values only if r²SCAN leaves no loose electron, hole or spin in the film in at least half of the cells, though the film's own bonds may take up or give a pair of electrons. A level under 0 or over the gap lies in a band. Two of the film's atoms count as bonded up to 0.33 Å over their covalent radii's sum, unless both are Si, Ge, B or P and they share two or more N, O or C neighbours. A bond is listed as broken or made only if their distance also changes by over 0.5 Å, and a metal's contacts with metals, Si or Ge aren't listed.", "stablest_charge_at_mid-gap": {"r²SCAN": "+1", "r²SCAN+rVV10": "+1", "PBEsol": "+1", "HSE06": "+1", "DD-PBE0": "+1"}, "its_mean_energy_of_solution_eV": {"from_its_crystal": {"r²SCAN": 0.83, "r²SCAN+rVV10": 0.58, "PBEsol": 0.84}, "from_the_free_atom": {"r²SCAN": -1.25, "r²SCAN+rVV10": -1.77, "PBEsol": -1.54, "HSE06": -1.02, "DD-PBE0": -1.08}}, "references'_moments_μB": {"the_free_atom": 1.0}, "methods_agree_on": {"the_sign_from_its_crystal": true, "the_sign_from_the_free_atom": true}, "by_charge": {"+1": {"mean_from_its_crystal_eV": {"r²SCAN": 0.83, "r²SCAN+rVV10": 0.58, "PBEsol": 0.84}, "mean_from_the_free_atom_eV": {"r²SCAN": -1.25, "r²SCAN+rVV10": -1.77, "PBEsol": -1.54, "HSE06": -1.02, "DD-PBE0": -1.08}, "r²SCAN_lowest_sites": {"cell 1": {"from_its_crystal_eV": 0.51, "charge_correction_in_that_eV": 0.28, "film's_bonds_changed": "none", "neighbours_Å": "O 2.63, O 2.64", "guest's_Bader_charge_e": 0.82, "cell's_moment_μB": 0, "atoms_within_3.6_Å_of_the_guest_xyz": "O -1.78 1.88 0.47; O 0.08 -1.59 -2.11; O -1.37 -1.92 1.34; N 3.07 0.67 -0.97; O 2.65 0.97 1.71; O 0.22 2.11 2.56; Si -1.09 2.65 1.75; Si 2.83 1.78 0.34; O -0.58 2.90 -1.64; N 1.68 2.98 -0.18; Si 1.39 -2.55 -1.81; N 1.30 -3.20 -0.25; N -2.63 -1.98 -1.14; N 1.06 -2.12 2.62; N 3.13 -1.52 0.74"}, "cell 2": {"from_its_crystal_eV": 0.6, "charge_correction_in_that_eV": 0.34, "film's_bonds_changed": {"broken": {"Si–O": 2}, "made": {"Si–O": 1}}, "neighbours_Å": "O 2.69, N 2.69", "guest's_Bader_charge_e": 0.77, "cell's_moment_μB": 0, "atoms_within_3.6_Å_of_the_guest_xyz": "O 0.55 -2.15 1.51; N -1.39 2.30 0.09; N 2.37 0.92 -1.33; O 1.94 2.02 1.01; O 0.66 0.08 -2.94; N -3.07 -0.10 -0.81; Si -2.91 1.54 -0.39; N 3.05 -1.41 0.08; Si 2.23 -2.13 1.40; Si 2.99 -0.72 -1.45; O 0.51 -2.79 -1.89; N 0.09 2.15 2.75; Si -1.10 2.86 1.72; Si 0.72 -1.59 -3.06"}, "cell 3": {"from_its_crystal_eV": 1.4, "charge_correction_in_that_eV": 0.27, "film's_bonds_changed": "none", "neighbours_Å": "N 2.67", "guest's_Bader_charge_e": 0.75, "cell's_moment_μB": 0, "atoms_within_3.6_Å_of_the_guest_xyz": "N -0.71 2.57 0.16; N -1.15 -2.61 0.44; O 2.64 -1.16 0.36; O 1.71 -1.73 -1.75; O -0.77 -1.96 -2.29; N 2.70 0.97 -1.41; Si -1.78 -2.47 -1.13; Si 2.22 -0.34 -2.42; N -0.21 -1.22 3.07; N -1.63 1.42 2.61; Si -1.21 -2.34 2.17; Si -0.81 2.72 1.93; Si -2.34 2.52 -0.57; N 2.14 0.32 2.82"}}}}, "charges_with_no_value": {"0": "In r²SCAN an electron lies in the film, away from the guest, in most or all of the cells.", "+2": "In r²SCAN a hole lies in the film, or in a new bond between its anions, in most or all of the cells.", "+3": "In r²SCAN a hole lies in the film, or in a new bond between its anions, in most or all of the cells."}, "doubts": ["Some of these results are doubtful; see the notes after them."], "notes_on_the_results": {"doubts": ["At charge +1 in cell 2, the guest binds to or undoes a flaw of the cell's own (O with 3 bonds), which may hold some of the charge, and may be rarer in a real film.", "At charge +1 in cell 2, the film ends 0.26 eV lower in r²SCAN once the guest is taken out again, and that gain isn't counted."]}, "run_times": ["the guest's starting places, by geometry alone, 3 runs: 10 to 16 s each on 4 vCPUs (AMD EPYC 9755).", "relaxations with a learned potential, and not DFT, 24 runs (111 atoms): 4 to 22 s each on one shared H100.", "relaxations at each charge, in r²SCAN at the searches' cutoff, in our DFT code, 3 runs (111 atoms): 35 to 53 s each on one H100.", "single points in r²SCAN, then r²SCAN+rVV10, then PBEsol, with the search for lower states, in our DFT code, 6 runs (110 to 111 atoms): 54 to 87 s each on 8 vCPUs (AMD EPYC, AMD EPYC 9755).", "single points in HSE06, then DD-PBE0, with the search for lower states, in our DFT code, 3 runs (110 atoms): 12 to 15 s each on one H200.", "single points in HSE06, then DD-PBE0, with the search for lower states, in our DFT code, 3 runs (111 atoms): 14 to 19 s each on one H100.", "relaxations of the film with the guest taken out, in r²SCAN at the searches' cutoff, in our DFT code, 3 runs (110 atoms): 44 to 61 s each on 4 vCPUs (AMD EPYC 9755).", "relaxations at each charge, in r²SCAN at the searches' cutoff, in our DFT code: 1 s on 4 vCPUs (AMD EPYC 9755).", "single points in r²SCAN, with the search for lower states, in our DFT code (110 atoms): 44 s on 8 vCPUs (AMD EPYC 9755).", "the free atom in r²SCAN, in our DFT code (1 atoms): 1,729 s on 8 vCPUs (Intel Xeon).", "the free atom in r²SCAN+rVV10, in our DFT code (1 atoms): 663 s on 8 vCPUs (AMD EPYC).", "the free atom in PBEsol, in our DFT code (1 atoms): 1,357 s on 8 vCPUs (Intel Xeon).", "the free atom in HSE06, in our DFT code (1 atoms): 475 s on 8 vCPUs (Intel Xeon).", "the free atom in DD-PBE0, in our DFT code (1 atoms): 297 s on 8 vCPUs (AMD EPYC).", "the guest's own crystal, relaxed in r²SCAN, in our DFT code (2 atoms): 27 s on 8 vCPUs (AMD EPYC).", "the guest's own crystal, relaxed in r²SCAN+rVV10, in our DFT code (2 atoms): 35 s on 8 vCPUs (Intel Xeon).", "the guest's own crystal, relaxed in PBEsol, in our DFT code (2 atoms): 21 s on 8 vCPUs (Intel Xeon)."]}